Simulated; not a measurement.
{"formula": "Ag3PdF6", "space_group": "P2_1/c", "property": "orbital make-up of the electronic states", "method": {"name": "r²SCAN, with Löwdin's projections of the states", "program": "our DFT code", "known_error": "In our tests on 61 crystals, our DFT code and VASP agreed within 0.05 eV on a centre and 1 point on a share nine times in ten, but another choice of orbitals often changes a share by 10 to 60% of itself, and typically moves a centre by 0.1 eV, or by 0.3 for an early metal's d and 0.7 for a metal's p."}, "notes": ["Our DFT code projects the states on free atoms' orbitals, made orthogonal by Löwdin's method, and our own script averages over energy, so counts and shares are approximate.", "A shell's centre is the mean energy of the middle 80% of its filled states, over all its element's atoms, and its marks are the means around their 10% and 90% points. Its count includes its share of the bonds, so a formally empty shell has one too.", "What a shell has below the lowest energy that is counted, as in the 2s bands of N, O and F, is left out, so its count can be short.", "Energies are from the valence-band top, and states are counted down to −12 eV. A shell may have gaps between its marks, so its centre is a mean and needn't be a level. Weight in a distant band can pull a mark far out, and the centre too.", "The shares of the highest filled and the lowest empty state are means over any states that are degenerate with them. Those within 0.3 eV can differ, since a flatter band nearby can outweigh that state.", "The rest of the states lies in shells that aren't named, such as most elements' outer s, or in no orbital, as between the atoms. Most metals' empty p shells aren't projected on, so their neighbours' counts and shares take in part of that weight.", "The remaining notes are on the crystal's structure and ground state.", "r²SCAN can choose the wrong magnetic order, or give one to a crystal that really has none."], "caution": "The crystal's structure or ground state is in some doubt; see the notes after the results.", "values": {"filled_shells": {"Ag 4d": {"electrons_per_atom": 9.9, "centre_eV": -1.59, "lower_mark_eV": -3.3, "upper_mark_eV": -0.9}, "Pd 4d": {"electrons_per_atom": 8.0, "centre_eV": -3.4, "lower_mark_eV": -6.7, "upper_mark_eV": -1.3}, "F 2p": {"electrons_per_atom": 5.6, "centre_eV": -4.76, "lower_mark_eV": -6.4, "upper_mark_eV": -2.1}}, "shares_within_0.3_eV_of_the_valence_band_top_percent": {"F 2p": 36, "Ag 4d": 34, "Pd 4d": 26, "the rest": 3}, "shares_within_0.3_eV_of_the_conduction_band_bottom_percent": {"Pd 4d": 49, "F 2p": 38, "Ag 4d": 8, "the rest": 5}, "shares_of_the_highest_filled_state_percent": {"F 2p": 38, "Ag 4d": 33, "Pd 4d": 25, "the rest": 5}, "shares_of_the_lowest_empty_state_percent": {"Pd 4d": 56, "F 2p": 38, "Ag 4d": 1, "the rest": 6}, "other_spins_edge_below_the_valence_band_top_eV": 0.66, "other_spins_edge_above_the_conduction_band_bottom_eV": 0.37, "top_and_bottom_have_opposite_spins": false}, "structure": {"cell": {"a": 5.717, "b": 6.164, "c": 9.746, "beta": 122.86}, "sites": [["Ag", "2a", 0, 0, 0], ["Ag", "4e", 0.214, 0.0645, 0.7463], ["Pd", "2d", 0.5, 0, 0.5], ["F", "4e", 0.1779, 0.1734, 0.4615], ["F", "4e", 0.227, 0.7155, 0.412], ["F", "4e", 0.4027, 0.0669, 0.275]], "relaxed_in": "r²SCAN", "starting_structure": "a calculated one from the Alexandria database"}, "ground_state": {"method": "r²SCAN", "program": "our DFT code", "energy_above_hull_meV_per_atom": 7, "magnetic_order": "ferromagnetic"}, "notes_on_the_results": {"notes": ["The remaining notes are on the crystal's structure and ground state.", "Without a U, the gap in r²SCAN of a compound with moments on an open d shell can be several times too narrow."]}, "run_times": {"this_property": ["Our DFT code, r²SCAN single point with density of states (20 atoms, 100 k-points, 630-point k-mesh for the density of states, spin-polarised): 88 s on 16 vCPUs (AMD EPYC)."]}}